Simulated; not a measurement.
{"subject": "A step of wet etching: the Si–C bond of Si(OH)₃–CH₂SiH₃, attacked in water by H₃O⁺ (hydrolysis), with 4 further water molecules", "context": "The cluster is a free molecule that stands for one site of SiC or SiCO, with no lattice to hold it. The etchant is met in acid baths. Clusters and etchants are crossed systematically, so this needn't be a workable etch, and one step's rate isn't a film's etch rate.", "cluster_smiles": "O[Si:1](O)(O)[CH2:2][SiH3]", "etchant_smiles": "[OH3+:3]", "numbered_atoms": "1 is the centre, 2 leaves it, and 3 or an atom like it attacks. Protons on N, O, S and halogens are free to move, so the names are of the starting forms.", "total_charge": 1, "method": {"search": "A learned potential (OrbMol-v2), with a correction for the solvent that we fitted to DFT, searched at random for the complexes, intermediates and saddles, with protons passing directly or by way of the other molecules. It kept only paths on which the named etchant breaks the named bond, though a water may bind the centre too, and which leave the cluster's other bonds whole. So an attack by another of the molecules, on another bond or on a capping group may be faster. Most of that search ran on a quicker network that we taught to copy the potential, which then refined the lowest. All structures are closed shells, so no path by way of radicals, or of the solid's own electrons and holes, was searched.", "structures_and_vibrations": "B3LYP-D4 in PySCF, in a C-PCM continuum of water with SMD's radii (but at least 2 Å for metals), then converged the lowest candidates, followed each saddle downhill to both its ends by relaxations in short steps, and gave the vibrations, by differences of its forces. Its basis is def2-SVP on H to F, and def2-TZVP on heavier atoms without the main groups' f functions, with diffuse functions on N, chalcogens and halogens. Every structure, vibration and energy here is from DFT or beyond. ", "energies": "Final energies are single points by PySCF, in the def2-TZVPD basis with density fitting, in SMD's continuum of water at 25 °C, with SMD18's radii for Br and I and at least 2 Å for each metal. Elements past Kr have def2's scalar-relativistic core potentials, and there is no other relativity, no spin–orbit coupling and no counterpoise correction. The second continuum is C-PCM, with 1.2 times the van der Waals radii (1.32 Å for H, and at least 2.4 Å for metals) and no surface tensions. The values in a vacuum are on the same structures. There most ions with two or more negative charges don't bind their last electrons, which only the basis holds in. CCSD(T) is a composite estimate of its basis limit in a vacuum, with ωB97M-V's solvation energy added: Hartree–Fock in quadruple zeta, MP2's correlation extrapolated from triple and quadruple zeta (both by PySCF), and Psi4's DLPNO-CCSD(T) less its local MP2 in triple zeta, with its normal cut-offs, but for a tight one on pairs and looser ones on triples. The bases are jun-cc-pV(n+d)Z for H, B to F and Al to Cl, cc-pwCVnZ for the d block, and aug-cc-pwCVnZ less its highest diffuse shell for the heavier p block, with core potentials from Cu on. The d block's outer cores and the heavier p block's d shells are correlated, and other cores are frozen. On 14 small reactions of ours, the local approximation was 0.014 eV (0.6% of their mean size) from canonical CCSD(T) on average, and at most 0.04 eV (3%), and bound every complex a little too weakly.", "charges_and_bond_orders": "Charges, Wiberg's bond orders (both in intrinsic atomic orbitals) and frontier levels are ωB97M-V's in SMD. Atoms are numbered by their lines in that point's own structure, and angles are in degrees.", "free_energies": "A free energy adds to each method's energy the zero-point and thermal terms of a rigid rotor and harmonic oscillator, with Grimme's free-rotor entropy for soft modes, at 1 mol/L. Each state is the lowest arrangement that was found for it, with no symmetry number or entropy of conformers, so values are for one bond. Changes of conformer and of hydrogen bonds, the moves of protons away from an intermediate's centre or within the reactants' and products' complexes, and a metal's uptake of water are all taken to be fast.", "barriers_and_rates": "The barrier is the largest rise in free energy along the path, from the separate reactants, their complex, or any intermediate that is reached before that rise's top. B3LYP-D4, with estimated thermal terms, judges which minima off the path are so reached. But where such a minimum seemed deep enough to raise the barrier, and its way in lay within about 30 kJ/mol of that top, ωB97M-V at 25 °C settles it for all methods. Every method's barrier is along the path that is lowest by ωB97M-V, which needn't be its own lowest. Rates are Eyring's, with no tunnelling or recrossing. The continuum is that of pure water at 25 °C at every temperature, which is a rough stand-in for a hot or concentrated bath, and its own entropy is counted in the energy. Bringing molecules together costs a gas's entropy here, so a barrier from the separate reactants probably grows too fast with temperature, by roughly 15 kJ/mol in 100 K, and these rates give no reliable activation energy."}, "known_errors": "These calculations missed their check against measurements, in every method. On 31 measured rates of molecules in water, ωB97M-V's barriers are 13 kJ/mol (17%) off on average, which is over a hundredfold in rate. It orders 49 of 53 clearly different pairs of molecules' rates rightly, but its differences are about as far off as the measured ones are large. Against 19 etch rates of Si, Ge and their compounds, each taken as one site's barrier, it's 27 kJ/mol (30%) off, and orders only 16 of 21 clear pairs rightly, so it doesn't predict selectivities. Its 22 activation energies are 30 kJ/mol (51%) too low on average. No molecule tested an oxidation, fluoride's attack on Si, or any bond of Si or Ge but Si–O, and nothing tested HfO₂, ZrO₂, a low-k film or any III–V compound but AlN. H₃O⁺ has to stay beside the bond, and one of its own few waters attacks, so its barrier is probably higher than in a bath. Water's own path also runs in such a bath, so a barrier above water's doesn't mean that this etchant slows the step. In our own tests, three new searches in place of the one, with an earlier and less thorough way of following them up, moved 102 barriers by 4 kJ/mol (6%) on average, 13 of them by over 10, and by at most 26. Converging and vibrating the structures again in a triple-zeta basis on every atom moved 21 smaller cases' barriers by 1.2 kJ/mol (1.4%) on average, and by at most 4. The forces leave out the grid's response. Adding it, on a finer grid, moved 34 structures' free energies by 0.3 kJ/mol on average (0.4% of a typical barrier), and by at most 3.", "separate_reactants": {"about": "The zero of every level is the cluster alone at 1 mol/L, and the etchant together with its waters at 1 mol/L, each in the continuum.", "cluster": {"centre": "Si2", "centre's_charge": 1.86, "centre's_neighbours": [{"atoms": "Si2–C5", "group": "CH₂(Si), which leaves", "length_ang": 1.842, "bond_order": 0.78, "charge": -1.14}, {"atoms": "Si2–O1", "group": "OH", "length_ang": 1.65, "bond_order": 0.75, "charge": -0.92, "hydrogen_bonds_accepted": 0, "angle_from_the_leaving_atom": 107}, {"atoms": "Si2–O3", "group": "OH", "length_ang": 1.645, "bond_order": 0.75, "charge": -0.92, "hydrogen_bonds_accepted": 0, "angle_from_the_leaving_atom": 108}, {"atoms": "Si2–O4", "group": "OH", "length_ang": 1.652, "bond_order": 0.75, "charge": -0.91, "hydrogen_bonds_accepted": 0, "angle_from_the_leaving_atom": 115}], "highest_filled_eV": -10.857, "lowest_empty_eV": 0.716}, "etchant_with_its_waters": {"molecules": "H₃O⁺ + 4 H₂O", "highest_filled_eV": -11.973}}, "mechanism": "direct: no adduct of the new group was found to lie on the path", "lowest_path_found": [{"point": "the reactants' complex", "molecules": "Si₂CH₈O₃ + H₃O⁺ + 4 H₂O", "free_energy_at_25_C_kJ_per_mol": {"ωB97M-V": 24.4, "PBE0-D3(BJ)": 16.1, "r²SCAN-D4": 16.7, "LC-ωPBE-D3(BJ)": 25.0, "ωB97M-V in C-PCM": 20.0}, "energy_without_thermal_terms_by_ωB97M-V_kJ_per_mol": -42.9, "centre": "Si2", "centre's_charge": 1.85, "centre's_neighbours": [{"atoms": "Si2–C5", "group": "CH₂(Si), which leaves", "length_ang": 1.841, "bond_order": 0.8, "charge": -1.14}, {"atoms": "Si2–O1", "group": "OH", "length_ang": 1.626, "bond_order": 0.8, "charge": -0.92, "hydrogen_bonds_accepted": 0, "angle_from_the_leaving_atom": 110}, {"atoms": "Si2–O3", "group": "OH", "length_ang": 1.664, "bond_order": 0.69, "charge": -0.87, "hydrogen_bonds_accepted": 1, "angle_from_the_leaving_atom": 112}, {"atoms": "Si2–O4", "group": "OH", "length_ang": 1.66, "bond_order": 0.72, "charge": -0.88, "hydrogen_bonds_accepted": 1, "angle_from_the_leaving_atom": 113}]}, {"point": "saddle 1", "what": "Between the two ends of its descents, H23 moves from O8 to C5.", "unstable_mode_per_cm": "1188i", "that_mode_mostly_changes": ["O8–H23", "C5–H23"], "free_energy_at_25_C_kJ_per_mol": {"ωB97M-V": 160.7, "PBE0-D3(BJ)": 151.2, "r²SCAN-D4": 142.6, "LC-ωPBE-D3(BJ)": 162.3, "ωB97M-V in C-PCM": 156.8}, "energy_without_thermal_terms_by_ωB97M-V_kJ_per_mol": 99.9, "centre": "Si2", "centre's_charge": 1.92, "centre's_neighbours": [{"atoms": "Si2–C5", "group": "CH₃(Si), which leaves", "length_ang": 1.93, "bond_order": 0.54, "charge": -1.14}, {"atoms": "Si2–O1", "group": "OH", "length_ang": 1.631, "bond_order": 0.77, "charge": -0.9, "hydrogen_bonds_accepted": 0, "angle_from_the_leaving_atom": 106}, {"atoms": "Si2–O3", "group": "OH", "length_ang": 1.619, "bond_order": 0.81, "charge": -0.92, "hydrogen_bonds_accepted": 0, "angle_from_the_leaving_atom": 111}, {"atoms": "Si2–O4", "group": "OH", "length_ang": 1.62, "bond_order": 0.79, "charge": -0.91, "hydrogen_bonds_accepted": 1, "angle_from_the_leaving_atom": 110}], "other_changing_bonds": [{"atoms": "C5–H23", "length_ang": 1.341, "bond_order": 0.46}, {"atoms": "O8–H23", "length_ang": 1.325, "bond_order": 0.33}]}, {"point": "intermediate 1", "what": "an intermediate with the bond whole", "molecules": "Si₂CH₉O₃⁺ + 5 H₂O", "free_energy_at_25_C_kJ_per_mol": {"ωB97M-V": 130.3, "PBE0-D3(BJ)": 127.2, "r²SCAN-D4": 120.1, "LC-ωPBE-D3(BJ)": 136.3, "ωB97M-V in C-PCM": 124.9}, "energy_without_thermal_terms_by_ωB97M-V_kJ_per_mol": 79.9, "centre": "Si2", "centre's_charge": 1.95, "centre's_neighbours": [{"atoms": "Si2–C5", "group": "CH₃(Si), which leaves", "length_ang": 2.143, "bond_order": 0.29, "charge": -1.0}, {"atoms": "Si2–O1", "group": "OH", "length_ang": 1.598, "bond_order": 0.86, "charge": -0.91, "hydrogen_bonds_accepted": 0, "angle_from_the_leaving_atom": 103}, {"atoms": "Si2–O3", "group": "OH", "length_ang": 1.595, "bond_order": 0.87, "charge": -0.93, "hydrogen_bonds_accepted": 0, "angle_from_the_leaving_atom": 103}, {"atoms": "Si2–O4", "group": "OH", "length_ang": 1.596, "bond_order": 0.87, "charge": -0.91, "hydrogen_bonds_accepted": 0, "angle_from_the_leaving_atom": 103}], "imaginary_modes_counted_as_real_per_cm": ["5i"]}, {"point": "saddle 2", "what": "Between the two ends of its descents, Si2–O7 forms, Si2–C5 breaks and H21 moves from O7 to O10.", "unstable_mode_per_cm": "115i", "that_mode_mostly_changes": ["Si2–O7", "Si2–C5"], "free_energy_at_25_C_kJ_per_mol": {"ωB97M-V": 145.9, "PBE0-D3(BJ)": 147.3, "r²SCAN-D4": 137.5, "LC-ωPBE-D3(BJ)": 155.0, "ωB97M-V in C-PCM": 139.3}, "energy_without_thermal_terms_by_ωB97M-V_kJ_per_mol": 96.3, "centre": "Si2", "centre's_charge": 1.95, "centre's_neighbours": [{"atoms": "Si2–C5", "group": "CH₃(Si), which leaves", "length_ang": 2.272, "bond_order": 0.22, "charge": -0.96}, {"atoms": "Si2–O1", "group": "OH", "length_ang": 1.585, "bond_order": 0.9, "charge": -0.91, "hydrogen_bonds_accepted": 0, "angle_from_the_leaving_atom": 97}, {"atoms": "Si2–O3", "group": "OH", "length_ang": 1.597, "bond_order": 0.85, "charge": -0.9, "hydrogen_bonds_accepted": 1, "angle_from_the_leaving_atom": 99}, {"atoms": "Si2–O4", "group": "OH", "length_ang": 1.594, "bond_order": 0.87, "charge": -0.9, "hydrogen_bonds_accepted": 0, "angle_from_the_leaving_atom": 100}, {"atoms": "Si2–O7", "group": "OH₂", "length_ang": 3.04, "bond_order": 0.05, "charge": -0.77, "hydrogen_bonds_accepted": 1, "angle_from_the_leaving_atom": 177}]}, {"point": "the products' complex", "molecules": "SiH₄O₄ + SiCH₆ + H₃O⁺ + 3 H₂O", "free_energy_at_25_C_kJ_per_mol": {"ωB97M-V": -50.8, "PBE0-D3(BJ)": -48.8, "r²SCAN-D4": -57.3, "LC-ωPBE-D3(BJ)": -46.8, "ωB97M-V in C-PCM": -45.4}, "energy_without_thermal_terms_by_ωB97M-V_kJ_per_mol": -110.2, "centre": "Si2", "centre's_charge": 1.95, "centre's_neighbours": [{"atoms": "Si2–C5", "group": "CH₃(Si), which leaves", "length_ang": 4.387, "bond_order": 0, "charge": -0.88}, {"atoms": "Si2–O1", "group": "OH", "length_ang": 1.621, "bond_order": 0.78, "charge": -0.93, "hydrogen_bonds_accepted": 0}, {"atoms": "Si2–O3", "group": "OH", "length_ang": 1.623, "bond_order": 0.78, "charge": -0.93, "hydrogen_bonds_accepted": 0}, {"atoms": "Si2–O4", "group": "OH", "length_ang": 1.662, "bond_order": 0.68, "charge": -0.87, "hydrogen_bonds_accepted": 1}, {"atoms": "Si2–O8", "group": "OH", "length_ang": 1.633, "bond_order": 0.76, "charge": -0.91, "hydrogen_bonds_accepted": 0}]}], "barrier": {"at_25_C_kJ_per_mol": {"ωB97M-V": 160.7, "PBE0-D3(BJ)": 151.2, "r²SCAN-D4": 142.6, "LC-ωPBE-D3(BJ)": 162.3, "ωB97M-V in C-PCM": 156.8}, "range_over_the_methods_kJ_per_mol": 19.7, "that_range_as_percent_of_ωB97M-V's_barrier": 12, "by_ωB97M-V_it_runs": "from the separate reactants to saddle 1", "its_parts_by_ωB97M-V_kJ_per_mol": {"energy_in_a_vacuum": 36.5, "the_continuum": 63.4, "zero_point_energy": 2.8, "thermal_enthalpy": -3.9, "minus_T_times_entropy": 61.9}, "the_same_rise_by_the_structures'_B3LYP-D4_kJ_per_mol": 156.8}, "rates": [{"celsius": 25, "barrier_by_ωB97M-V_kJ_per_mol": 160.7, "log10_of_the_rate_per_second_with_1_mol_per_L_of_etchant": {"ωB97M-V": -15.4, "PBE0-D3(BJ)": -13.7, "r²SCAN-D4": -12.2, "LC-ωPBE-D3(BJ)": -15.6, "ωB97M-V in C-PCM": -14.7}, "log10_of_the_dilute_rate_constant_from_the_separate_reactants_by_ωB97M-V_L_per_mol_s": -15.4}, {"celsius": 80, "barrier_by_ωB97M-V_kJ_per_mol": 172.0, "log10_of_the_rate_per_second_with_1_mol_per_L_of_etchant": {"ωB97M-V": -12.6, "PBE0-D3(BJ)": -11.2, "r²SCAN-D4": -9.9, "LC-ωPBE-D3(BJ)": -12.8, "ωB97M-V in C-PCM": -12.0}}, {"celsius": 160, "barrier_by_ωB97M-V_kJ_per_mol": 188.3, "log10_of_the_rate_per_second_with_1_mol_per_L_of_etchant": {"ωB97M-V": -9.8, "PBE0-D3(BJ)": -8.6, "r²SCAN-D4": -7.6, "LC-ωPBE-D3(BJ)": -9.9, "ωB97M-V in C-PCM": -9.3}}], "net_reaction": {"about": "That bond's reaction with the neutral reagent, between separate molecules in the continuum with no explicit water, each at 1 mol/L but for water, which is pure. Against eight measured equilibria, ωB97M-V's net reactions are 28 kJ/mol (109%) too favourable for the four in which HF replaces a borate's OH, and 6 (47%) off on average for the rest.", "smiles": "O + O[Si](O)(O)C[SiH3] >> C[SiH3] + O[Si](O)(O)O", "free_energy_at_25_C_kJ_per_mol": {"ωB97M-V": -95.7, "PBE0-D3(BJ)": -90.2, "r²SCAN-D4": -100.4, "LC-ωPBE-D3(BJ)": -89.5, "CCSD(T)": -96.1, "ωB97M-V in C-PCM": -101.7}, "energy_without_thermal_terms_by_ωB97M-V_kJ_per_mol": -82.9}, "other_saddles_or_held_points": {"about": "These are the structures' own B3LYP-D4 energies, with no thermal terms, above the reactants' complex. None is on the paths above.", "list": [{"between": ["the reactants' complex", "an adduct"], "is_a_saddle": true, "energy_kJ_per_mol": 61.5, "changing_bonds_ang": ["O–H 1.04", "Si–O 2.32", "O–H 1.51"]}, {"between": ["an adduct", "an adduct"], "is_a_saddle": true, "energy_kJ_per_mol": 99.2, "changing_bonds_ang": ["O–H 2.60", "O–H 1.05", "O–H 1.48"]}]}, "starts_in_the_search": 9001, "series": ["Si–CH₂SiH₃, with OH or F on the centre, in which what changes is the number of F groups on the centre", "Si(OH)₃ bound to a bridging C, in which what changes is the group that leaves", "Si(OH)–CH₂SiH₃, with OH or CH₂SiH₃ on the centre, in which what changes is the number of CH₂SiH₃ groups on the centre", "Si(OH)₃ bound to SiH₃ through a bridge, in which what changes is the bridge", "Si(OH)₃–CH₂SiH₃ with each etchant"], "structures_ang": {"the separate cluster": ["O -1.089 -1.054 -1.231", "Si 0.405 -0.538 -0.759", "O 1.176 -1.625 0.206", "O 1.382 -0.367 -2.080", "C 0.154 1.007 0.211", "Si -0.851 0.900 1.792", "H -1.162 -1.797 -1.848", "H 1.518 -2.446 -0.178", "H 1.048 0.132 -2.840", "H -0.332 1.747 -0.449", "H 1.149 1.413 0.467", "H -0.219 -0.029 2.763", "H -0.950 2.239 2.430", "H -2.228 0.418 1.516"], "the reactants' complex": ["O 0.688 0.918 1.110", "Si -0.871 0.996 0.653", "O -0.886 0.861 -1.005", "O -1.725 -0.333 1.167", "C -1.619 2.580 1.218", "Si -0.684 4.162 0.828", "O -0.478 -2.764 0.624", "O 0.718 -0.644 -2.447", "O -0.237 -2.968 -2.069", "O 2.965 -0.724 -1.257", "O 1.902 -1.506 1.105", "H 1.162 0.048 1.145", "H -1.735 0.932 -1.470", "H -2.036 -0.351 2.086", "H -1.761 2.529 2.312", "H -2.627 2.660 0.772", "H -0.415 4.271 -0.629", "H 0.614 4.199 1.548", "H -1.481 5.346 1.243", "H -0.814 -3.499 1.159", "H -1.035 -1.983 0.850", "H 3.565 -1.377 -1.650", "H 0.132 -0.026 -1.908", "H 1.652 -0.663 -1.996", "H -0.405 -2.978 -1.091", "H -1.102 -3.102 -2.488", "H 2.709 -1.086 -0.372", "H 0.313 -1.593 -2.339", "H 2.374 -1.802 1.899", "H 1.121 -2.104 1.001"], "saddle 1": ["O -2.115 2.421 1.275", "Si -1.359 1.056 0.801", "O -2.269 -0.217 1.217", "O -1.098 1.133 -0.796", "C 0.331 1.038 1.731", "Si 2.105 0.578 2.356", "O 1.266 1.805 -1.690", "O 0.805 -1.275 0.499", "O 1.445 -0.901 -2.072", "O -1.270 -1.152 -2.392", "O -1.534 -2.484 -0.029", "H -2.443 2.503 2.185", "H -2.097 -1.111 0.824", "H -0.221 1.478 -1.154", "H -0.115 1.129 2.740", "H 0.628 2.036 1.358", "H 3.003 0.455 1.191", "H 2.032 -0.672 3.136", "H 2.509 1.710 3.216", "H 1.270 2.325 -2.509", "H 1.514 0.889 -1.956", "H 0.017 -1.872 0.409", "H 0.511 -0.123 1.083", "H 1.135 -1.133 -0.434", "H 2.063 -1.491 -2.530", "H 0.544 -1.105 -2.420", "H -1.839 -1.113 -3.176", "H -1.373 -0.287 -1.933", "H -1.871 -3.389 0.052", "H -1.575 -2.231 -0.983"], "intermediate 1": ["O -1.294 0.645 -1.413", "Si -1.286 0.776 0.179", "O -1.275 -0.534 1.089", "O -2.327 1.897 0.637", "C 0.617 1.675 0.586", "Si 2.428 2.298 0.802", "O 0.310 -2.490 0.575", "O 2.120 -0.858 -0.698", "O -2.943 2.300 3.152", "O -0.758 -3.531 -1.800", "O 0.193 -1.114 -2.659", "H -0.736 -0.029 -1.912", "H -0.661 -1.333 0.896", "H -2.550 2.039 1.609", "H 0.271 1.679 1.630", "H 0.223 2.463 -0.073", "H 3.034 2.381 -0.542", "H 3.133 1.323 1.659", "H 2.363 3.628 1.444", "H 1.082 -2.001 0.200", "H -0.076 -2.957 -0.199", "H 1.621 -0.924 -1.543", "H 0.918 0.710 0.136", "H 3.038 -1.082 -0.910", "H -2.183 2.598 3.677", "H -3.238 1.483 3.586", "H -1.722 -3.642 -1.840", "H -0.393 -4.353 -2.167", "H 0.248 -1.026 -3.623", "H -0.161 -2.021 -2.478"], "saddle 2": ["O 2.044 0.461 0.430", "Si 0.557 -0.014 0.156", "O -0.577 1.109 0.232", "O 0.350 -1.276 -0.794", "C 0.218 -0.993 2.178", "Si 0.022 -1.720 3.937", "O 1.153 1.352 -2.493", "O -2.977 0.453 -0.427", "O -2.069 -1.848 -1.702", "O 0.037 3.505 -1.183", "O 3.624 0.904 -1.547", "H 0.470 0.054 2.409", "H -1.548 0.875 0.007", "H -0.552 -1.523 -1.158", "H -0.775 -1.158 1.733", "H 1.031 -1.607 1.761", "H -1.054 -0.974 4.626", "H 1.308 -1.564 4.650", "H -0.335 -3.150 3.803", "H -0.749 3.933 -1.556", "H 0.744 2.202 -2.206", "H 0.680 1.084 -3.294", "H -3.539 0.243 0.336", "H -2.833 -0.403 -0.892", "H -2.146 -1.856 -2.671", "H -2.406 -2.711 -1.411", "H 2.730 0.587 -0.318", "H -0.310 2.837 -0.558", "H 2.852 1.087 -2.138", "H 4.050 0.110 -1.909"], "the products' complex": ["O 0.256 1.593 1.359", "Si 0.451 0.182 2.131", "O -0.901 -0.412 2.805", "O 0.992 -1.014 1.111", "C 1.632 0.499 -2.082", "Si 2.579 1.964 -1.413", "O -1.833 -0.634 -1.920", "O 1.553 0.548 3.281", "O -0.792 -2.289 -0.346", "O -1.407 1.822 -0.781", "O -2.410 -2.449 1.694", "H -0.356 1.659 0.585", "H -1.431 -1.138 2.404", "H 1.833 -0.880 0.645", "H 1.146 0.753 -3.038", "H 2.307 -0.355 -2.253", "H 3.235 1.634 -0.119", "H 3.645 2.384 -2.364", "H 1.685 3.131 -1.195", "H -1.399 -0.639 -2.788", "H -1.685 0.274 -1.554", "H -1.481 -2.447 0.377", "H 0.853 0.187 -1.372", "H 1.784 -0.129 3.934", "H -0.035 -1.825 0.131", "H -1.208 -1.600 -1.025", "H -0.999 2.438 -1.412", "H -2.245 2.244 -0.528", "H -2.425 -3.283 2.193", "H -3.342 -2.221 1.539"]}, "run_times": ["search by a learned potential (OrbMol-v2) plus a model of solvation (30 atoms): 832 s on 32 vCPUs (AMD EPYC).", "convergence of saddles, with the descents to their ends, by B3LYP-D4 in C-PCM water, in PySCF, 8 runs (30 atoms): 76 to 1,023 s each on 8 vCPUs (AMD EPYC, Intel Xeon).", "relaxation of the lowest candidates by B3LYP-D4 in C-PCM water, in PySCF, 3 runs (30 atoms): 377 to 611 s each on 8 vCPUs (AMD EPYC).", "vibrations by B3LYP-D4 in C-PCM water, in PySCF, 5 runs (30 atoms): 454 to 681 s each on 32 vCPUs (AMD EPYC).", "search by a learned potential (OrbMol-v2) plus a model of solvation, 2 runs (14 to 16 atoms): 36 to 562 s each on 16 vCPUs (AMD EPYC).", "relaxation of the lowest candidates by B3LYP-D4 in C-PCM water, in PySCF, 5 runs (3 to 16 atoms): 17 to 429 s each on 4 vCPUs (AMD EPYC, Intel Xeon).", "vibrations by B3LYP-D4 in C-PCM water, in PySCF, 5 runs (3 to 16 atoms): 7 to 440 s each on 4 vCPUs (AMD EPYC, Intel Xeon).", "search by a learned potential (OrbMol-v2) plus a model of solvation, 3 runs (3 to 9 atoms): 10 to 208 s each on 4 vCPUs (AMD EPYC, Intel Xeon).", "def2-TZVPD single points in PySCF, in four functionals in SMD water, and in ωB97M-V also in C-PCM and a vacuum, 10 runs (3 to 30 atoms): 18 to 1,285 s each on 4 vCPUs (AMD EPYC, Intel Xeon)."]}